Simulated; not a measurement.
{"formula": "Ti2CS", "space_group": "P6_3/mmc", "property": "relaxed structure and ground state", "method": {"name": "r²SCANh", "program": "dft", "in_general": "The crystal is relaxed with density functional theory in a plane-wave PAW code, using r²SCANh, a hybrid of r²SCAN with a tenth of exact exchange, with spin. DFT starts from a learned potential's guess (PET-MAD or PET-OMat) where that lies near the starting structure, and from the starting structure too where the guess goes far. A few collinear magnetic orders are tried wherever a moment survives, and the relaxation keeps the starting symmetry unless such an order lowers it. All this is at 0 K, for perfectly ordered crystals, without zero-point energy, spin–orbit coupling, a Hubbard U or long-range dispersion forces. Here r²SCAN relaxes each crystal first and searches its magnetic orders. r²SCANh then relaxes it again on a coarser k-mesh, and its energy is corrected to the usual mesh by the change that r²SCAN shows between the two. That leaves an error of about 2 meV per atom in an insulator, and up to 20 in a metal. Where both functionals give a crystal no moments and a gap of over 0.15 eV, and r²SCAN shows that the coarser mesh displaces its structure, that is corrected in the same way."}, "notes": ["r²SCANh began from r²SCAN's result, and ran on a coarser k-mesh. Its energy is corrected to the usual mesh by the change that r²SCAN shows between the two, which in a metal leaves it uncertain by 5 to 20 meV per atom."], "values": {"volume_Å3_per_atom": 12.35, "density_g_per_cm3": 4.7, "formation_energy_eV_per_atom": -1.437, "band_gap_eV": 0.0, "magnetic_order": "none"}, "structure": {"cell": {"a": 3.192, "c": 11.196}, "sites": [["Ti", "4f", "1/3", "2/3", 0.599], ["C", "2a", 0, 0, 0], ["S", "2c", "1/3", "2/3", 0.25]], "relaxed_in": "r²SCANh", "starting_structure": "a measured one from the Crystallography Open Database", "before_relaxation": {"space_group": "P6_3/mmc", "cell": {"a": 3.21, "c": 11.2}, "sites": [["Ti", "4f", "1/3", "2/3", 0.599], ["C", "2a", 0, 0, 0], ["S", "2c", "1/3", "2/3", 0.25]]}}, "measured": ["Measured at an unlisted temperature: a = 3.210 Å and c = 11.200 Å (Wyckoff, Crystal Structures, volume 1, 1963; COD 9008971). The relaxed volume is 1.1% smaller. In the measured cell, the relaxed fractional coordinates put every atom within 0.01 Å of its measured place."], "notes_on_the_results": {"notes": ["Relaxed Ti₂CS: space group P6_3/mmc, 8 atoms in the primitive cell, 12.35 Å³ per atom, 4.70 g/cm³", "Neighbours: Ti has 3 C at 2.15 Å, 3 S at 2.50 Å and 10 Ti (3 at 2.88, 6 at 3.19 and 1 at 3.38 Å) [TiC₃S₃ octahedron, angles 79 to 96°]. C has 6 Ti at 2.15 Å. S has 6 Ti at 2.50 Å.", "Formation energy: −1.437 eV per atom, from ω-Ti (space group P6/mmm, ferrimagnetic in the lowest state that our search found in r²SCANh, unlike the real metal; r²SCANh puts this form 41 meV per atom lower than hcp Ti), graphite (space group P6_3/mmc) and orthorhombic S₈ (space group Fddd).", "Magnetism: no moments. No lower state with moments came from a search in r²SCAN, or from a start with high spins in r²SCANh.", "r²SCAN had relaxed the crystal to 12.46 Å³ per atom.", "Band gap (r²SCANh): none, so it is a metal."]}, "run_times": {"this_calculation": ["r²SCAN single point, 7 runs (8 atoms): from 5 s (192 k-points) to 18 s (484 k-points, spin-polarised, light settings) on 4 vCPUs (Intel Xeon), summing to 85 s.", "r²SCAN relaxation (8 atoms, 576 k-points, 6 steps): 28 s on 4 vCPUs (Intel Xeon).", "r²SCANh single point, 4 runs (8 atoms, 192 k-points): from 25 s to 1.8 min (spin-polarised) on 16 vCPUs, summing to 4.8 min.", "PBEsol+U single point (8 atoms, 50 k-points, spin-polarised): 11 s on 4 vCPUs (Intel Xeon).", "r²SCANh relaxation (8 atoms, 192 k-points, 6 steps): 1.8 min on 16 vCPUs (AMD EPYC).", "Together these used 1.9 vCPU-hours."]}}